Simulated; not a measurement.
{"formula": "Ti8MoAl2", "space_group": "C2/m", "property": "magnetic ground state among collinear orders", "method": {"name": "r²SCAN", "program": "dft", "known_error": "On metals with no moment on V to Ni or in an f shell in our tests, it told rightly whether a magnet has a net moment or is an antiferromagnet in 4 of 7, gave moments to 7 of 18 that have no magnetic order, and made weak magnets' moments several times too large. Its competing phases and elements may have used any of our builds. Put on one zero, their energies agreed within 0.13 meV per atom in nine of ten, but about one magnetic run in fifty ended in another state."}, "notes": ["The moments are spins alone, and a site's is that within a sphere whose radius is about 0.4 of its atom's shortest bond.", "A label such as Ti1 counts that element's sites, in the structure's order.", "r²SCAN can give a metal moments that are too large, or that the real one lacks, and can choose the wrong order."], "caution": "Some of these results are doubtful; see the notes after them.", "structure": {"cell": {"a": 13.409, "b": 4.483, "c": 7.154, "beta": 120.94}, "sites": [["Ti", "4i", 0.0858, 0, 0.4437], ["Ti", "4i", 0.1765, 0, 0.9108], ["Ti", "4i", 0.3737, 0, 0.8324], ["Ti", "4i", 0.4488, 0, 0.2766], ["Mo", "2a", 0, 0, 0], ["Al", "4i", 0.2703, 0, 0.3614]], "relaxed_in": "r²SCAN", "starting_structure": "a calculated one from the Alexandria database"}, "values": {"magnetic_order": "antiferromagnetic", "kind_of_order_is_decided_in_this_method": true, "net_moment_μB_per_formula_unit": 0.0, "site_moments_μB": {"Ti1": [0.38, -0.38], "Ti2": [0.52, -0.52], "Ti4": [0.73, -0.73]}, "list_of_orders": [{"order": "the ground state's order (spins opposed in none of the Ti2–Ti4 pairs at 2.72 Å, all of the Ti4–Ti4 pairs at 2.74 Å, none of the Ti2–Ti2 pairs at 2.85 Å, all of the Ti1–Ti2 pairs at 4.55 Å and all of the Ti4–Ti4 pairs at 4.76 Å)", "energy_meV_per_magnetic_atom": -8.4}, {"order": "spins opposed in all of the Ti2–Ti4 pairs at 2.72 Å, all of the Ti4–Ti4 pairs at 2.74 Å, none of the Ti2–Ti2 pairs at 2.85 Å, none of the Ti1–Ti2 pairs at 4.55 Å and all of the Ti4–Ti4 pairs at 4.76 Å (0.3 to 0.7 μB on Ti)", "energy_meV_per_magnetic_atom": -7.2}, {"order": "spins opposed in none of the Ti2–Ti4 pairs at 2.72 Å, none of the Ti4–Ti4 pairs at 2.74 Å, none of the Ti2–Ti2 pairs at 2.85 Å and all of the Ti4–Ti4 pairs at 4.76 Å (0.7 μB on only half of the Ti)", "energy_meV_per_magnetic_atom": -5.2}, {"order": "parallel spins", "energy_meV_per_magnetic_atom": 0}]}, "ground_state": {"method": "r²SCAN", "program": "dft", "energy_above_hull_meV_per_atom": 51}, "notes_on_the_results": {"notes": ["By their coarse meshes of k-points, the list's energies can be several meV off.", "Spins are parallel out to 2.71 Å, and opposed in all of the Ti4–Ti4 pairs at 2.76 Å and in all of the Ti1–Ti1 pairs at 2.80 Å.", "This is the lowest state found from 27 collinear starts. The list's distances and energies, per magnetic atom, are from rougher runs with fewer k-points, on the structure relaxed from parallel spins. With the two compared states relaxed and with the full k-points, this state lies 12.9 meV per magnetic atom below parallel spins. The list leaves out further states, from −3.5 up. The atoms that count as magnetic here are 3/4 of the Ti."]}}